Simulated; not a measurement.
{"formula": "MnTe2", "space_group": "Pnnm", "property": "altermagnetism and spin splitting", "method": {"name": "r²SCAN", "program": "The DFT code and BoltzTraP2 26.3.1", "known_error": "Its classing of a given order agreed with a second analysis for all 137 antiferromagnets in our tests, and r²SCAN overstated the largest splitting by 40% in the one metal that we set against photoemission (Yang et al., arXiv:2405.12575)."}, "notes": ["These values belong to the calculated collinear order, which may well not be the real one, and another order would have others.", "A mean splitting is over a k-mesh with points where symmetry allows no splitting, which in our tests made it typically 5% too low, and can hide most of a small one.", "The search can miss an order that alternates from cell to cell, which would be no altermagnet. In our tests on 166 altermagnets that such a search had put below all other sorts of order, a missed one cut that lead by over 25% in a quarter of them, and lay below the altermagnet in two.", "The remaining notes are on the crystal's structure and ground state.", "r²SCAN can give a metal moments that are too large, or that the real one lacks, and can choose the wrong order.", "r²SCAN's large moments on Mn made several metals' volumes over 5% too large in our tests."], "caution": "The crystal's structure or ground state is in some doubt; see the notes after the results.", "values": {"is_altermagnet": true, "largest_spin_moment_within_a_sphere_μB": 4.34, "wave_type": "d", "mean_splitting_in_the_top_1_eV_of_filled_states_eV": 0.071, "mean_splitting_in_the_bottom_1_eV_of_empty_states_eV": 0.089, "largest_splitting_in_those_filled_states_eV": 0.389, "largest_spin_polarisation_of_a_current_percent": 38, "is_clearly_below_other_sorts_of_order": null, "best_other_order_less_best_altermagnet_meV_per_magnetic_atom": 28}, "measured": ["Measured on MnTe2 (Pa-3): ordered moment 4.28 μB (for Mn, at 4 K).", "Measured on MnTe2 (cubic, Pa-3): ordered moment 5 μB (for Mn, 4.2 K)."], "structure": {"cell": {"a": 5.734, "b": 6.958, "c": 4.287}, "sites": [["Mn", "2a", 0, 0, 0], ["Te", "4g", 0.1937, 0.3785, 0]], "relaxed_in": "r²SCAN", "starting_structure": "a calculated one from the Materials Cloud three-dimensional crystals database, as copied in the data set Massive Atomic Diversity"}, "ground_state": {"method": "r²SCAN", "program": "dft", "energy_above_hull_meV_per_atom": 26, "magnetic_order": "antiferromagnetic"}, "notes_on_the_results": {"notes": ["In the calculated order, spins are parallel out to 4.29 Å, and opposed in all of the Mn–Mn pairs at 4.99 Å and in none at 5.73 Å. The real crystal's pattern can be another.", "It is an altermagnet, of d-wave type. No translation or inversion takes one spin's atoms to the other's, but a twofold screw rotation does. So the two spins' bands are split, with a sign that changes across two surfaces through Γ. Of the orders that were searched, the best that isn't an altermagnet lies 28 meV per Mn higher. That compares the best order of each sort on the structure and k-points of the search's rougher runs, and so leaves out what each gains by relaxing. Some planes of its magnetic atoms lie 4.4 Å apart, and with the spins reversed in every other period across those it would be no altermagnet. With no atom moved, that order lies 38 meV per Mn higher. The energy that is given for the best other order counts that one too.", "The splittings leave out spin–orbit coupling, and are between each band and the same band of the other spin at its k-point. The largest splitting found in the top 1 eV of the filled states is 0.39 eV, between −0.98 and −0.59 eV from the Fermi level, at a point near k = (0.12, 0.29, 0.18). Bands are paired in order of energy, which understates a splitting where they cross. By BoltzTraP2, at 300 K and with one relaxation time for both spins, a current is polarised by up to 38%, one way along [2 1 0] and the other way along [2 −1 0]. Here k is in the reciprocal axes of the conventional cell.", "The remaining notes are on the crystal's structure and ground state.", "The crystal lies 26 meV per atom above another structure of this formula, a measured one (COD 1011352) in space group Pa-3."]}, "run_times": {"this_property": ["BoltzTraP2, band interpolation and Boltzmann transport for one spin (6 atoms, 4 bands, 342 irreducible k-points): 2 s on 16 vCPUs (AMD EPYC).", "r²SCAN single point (6 atoms, 224 k-points, spin-polarised): 23 s on 4 vCPUs (AMD EPYC).", "r²SCAN single point (12 atoms, 112 k-points, spin-polarised): 11 s on 16 vCPUs (AMD EPYC).", "Together these used 5.0 vCPU-minutes."]}}